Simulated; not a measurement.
{"formula": "SrCoIO6", "space_group": "P312", "property": "spin–orbit splittings at the band edges", "method": {"name": "r²SCAN with spin–orbit coupling", "program": "dft", "known_error": "In our tests on 11 semiconductors with no atom heavier than tellurium, r²SCAN's split-off energies were typically 5% under the measured ones (in Carrier and Wei, arXiv:cond-mat/0403409), while its gaps are usually too narrow, and its spin splittings have had only one test against measurement (Sakano et al., arXiv:1205.3005)."}, "notes": ["The bands, and so the gap, were made self-consistent with spin–orbit coupling, with no atom moved.", "Coordinates of k are in the reciprocal axes of the conventional cell.", "The remaining notes are on the crystal's structure and ground state.", "The gap in r²SCAN is typically 20 to 30% too narrow, by our tests."], "structure": {"cell": {"a": 5.014, "c": 5.453}, "sites": [["Sr", "1a", 0, 0, 0], ["Co", "1d", "1/3", "2/3", 0.5], ["I", "1f", "2/3", "1/3", 0.5], ["O", "6l", 0.376, 0.0017, 0.6944]], "relaxed_in": "r²SCAN", "starting_structure": "a calculated one, made by putting other elements into a structure from the Materials Project or the Crystallography Open Database and relaxing it with the learned potential PET-OMat"}, "values": {"r²SCAN_gap_without_the_coupling_eV": 2.21, "r²SCAN_gap_with_the_coupling_eV": 2.18, "valence_top_at": "near k = (0.33, 0.33, 0.08)", "conduction_bottom_at": "near k = (0.67, −0.33, 0.08)", "valence_spin_splitting_meV": 61, "conduction_spin_splitting_meV": 11}, "ground_state": {"method": "r²SCAN", "program": "dft", "energy_above_hull_meV_per_atom": 0, "magnetic_order": "none"}, "notes_on_the_results": {"notes": ["Without the coupling, neither edge is a threefold level that lies clear of the other bands, so no split-off energy is given.", "Spins at the valence edge: the band's two branches lie 61 meV apart, with their spins along [0 0 1]. The edge is a valley away from the k-points at which time reversal makes them meet, so it has no linear coefficient. Of such points the band comes nearest to the edge at M, 23 meV lower, near which its branches part by 2αk, with α of 0.09 eV Å along [0 1 0] and next to nothing across it.", "Spins at the conduction edge: the band's two branches lie 11 meV apart, with their spins along [0 0 1]. The edge is a valley away from the k-points at which time reversal makes them meet, so it has no linear coefficient. Of such points the band comes nearest to the edge at L, 155 meV higher, near which its branches part by 2αk, with α of 0.08 eV Å roughly along [0 3 −1] and next to nothing across it."]}, "run_times": {"this_property": ["r²SCAN+SOC single point with band energies (9 atoms, 81 k-points, with a search for the band edges over many further k-points): 16 s on 16 vCPUs (Intel Xeon)."]}}